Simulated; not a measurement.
{"formula": "Nd2MoO6", "space_group": "I4_1/acd", "property": "elastic stiffness", "method": {"name": "r²SCAN, from the stresses under strains of about 1% with the atoms relaxed, at 0 K", "program": "our DFT code", "known_error": "In our tests of r²SCAN on semiconductors and insulators without moments, the bulk modulus was typically 6% from the measured one (167 crystals), and the shear modulus 4%, mostly too high (57)."}, "notes": ["The constants are the independent ones, in Voigt's notation, with x along a and y in the plane of a and b.", "The first three moduli are a polycrystal's, as Hill's means of Reuss's and Voigt's bounds, and they give the sound speeds and the Debye temperature. The hydrostatic bulk modulus is a single crystal's, in the limit of zero pressure. The minimum conductivity is Cahill's estimate of what vibrations alone would carry in the same solid fully disordered, at high temperature, and isn't the crystal's.", "An elastically stable crystal can still have unstable vibrations.", "With 4f held in the core, any softening from those electrons' order or their response to a strain is left out. In our tests on 19 such crystals of trivalent lanthanides, eight of them elements, the bulk modulus was typically 4% from the measured one.", "The remaining notes are on the crystal's structure and ground state.", "Nd is calculated as trivalent, with its 4f electrons held in the core, so their moment and levels are left out. Its PAW file is pslibrary's, regenerated with an added f projector that was set by agreement with VASP.", "The gap in r²SCAN is usually too narrow, but the 4f levels that are left out, above all Pr's and Tb's, can really lie inside a wide gap, and make the real one narrower still."], "structure": {"origin_choice": 2, "cell": {"a": 5.693, "c": 31.704}, "sites": [["Nd", "16d", 0, 0.25, 0.0381], ["Mo", "8a", 0, 0.25, 0.375], ["O", "16e", 0.2439, 0, 0.25], ["O", "32g", 0.1688, 0.0783, 0.8391]], "relaxed_in": "r²SCAN", "starting_structure": "a calculated one from the Materials Project"}, "values": {"bulk_modulus_GPa": 114, "shear_modulus_GPa": 51.4, "young_modulus_GPa": 134, "poisson_ratio": 0.3, "elastically_stable": true, "elastic_constants_GPa": {"C11": 186, "C12": 61.0, "C13": 80.2, "C33": 215, "C44": 48.1, "C66": 42.1}, "density_g_per_cm3": 6.21, "hydrostatic_bulk_modulus_GPa": 113, "bulk_modulus_bounds_GPa": [113, 114], "shear_modulus_bounds_GPa": [50.8, 52.0], "universal_anisotropy_index": 0.13, "bulk_over_shear_modulus": 2.21, "young_moduli_along_x_y_z_GPa": [149, 149, 163], "linear_compressibilities_along_x_y_z_per_TPa": [3.36, 3.36, 2.14], "longitudinal_sound_speed_km_per_s": 5.41, "transverse_sound_speed_km_per_s": 2.88, "mean_sound_speed_km_per_s": 3.21, "debye_temperature_K": 394, "minimum_lattice_thermal_conductivity_W_per_m_K": 1.1}, "ground_state": {"method": "r²SCAN", "program": "our DFT code", "energy_above_hull_meV_per_atom": 0, "magnetic_order_without_4f_moments": "none"}, "run_times": {"this_property": ["Our DFT code, r²SCAN relaxation in a fixed cell for the elastic constants, 5 runs (36 atoms, 49 k-points): from 21 s (2 steps) to 38 s (6 steps) on 16 vCPUs (AMD EPYC), summing to 2.6 min."]}}